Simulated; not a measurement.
{"title": "On FeCl₂(10-14), one Fe atom takes 1 CH₃ in exchange for the surface's halide", "sort": "ligand exchange", "process": "A model of a step in thermal atomic layer etching. Materials and reagents are varied systematically, so this pair needn't be a known or workable etch.", "surface": "FeCl₂(10-14). The reacting atom is one of the top Fe atoms, chosen for its low coordination. It starts with 5 Cl as neighbours, of which no Cl is terminal.", "notation": "Each energy is that of its equation's right side less the left, so it's negative where energy is released. What isn't in square brackets is a gas.", "series": [{"series": "On chlorides, heavier halides and chlorinated surfaces, a metal atom takes 1 CH₃ in exchange for the surface's halide", "what_changes": "the surface", "here": "FeCl₂(10-14)"}, {"series": "On the (10-14) face of a dichloride of the CdCl₂ type, a metal atom takes 1 CH₃ in exchange for the surface's halide", "what_changes": "the compound", "here": "FeCl₂"}, {"series": "On FeCl₂(10-14), one Fe atom takes 1 of an anionic ligand in exchange for the surface's halide", "what_changes": "the ligand", "here": "CH₃"}, {"series": "On FeCl₂(10-14), one Fe atom takes one CH₃ after another", "what_changes": "their number", "here": 1}], "method": {"slab": "The slab was cut from the crystal, at r²SCAN+rVV10's lattice, as a stoichiometric and nonpolar one whose ending the learned potential PET-MAD chose. Both its sides were relaxed in r²SCAN+rVV10 before its lowest atoms were held. Its ions start in high spin, all parallel. The searches for lower electronic states keep that order, and no Hubbard U is used. For this record DFT relaxed all but the 18 held atoms of the slab's 72 (Fe₂₄Cl₄₈), in a periodic cell of 12.71 by 12.71 Å at 68° (1.50 nm²) that is 27.5 Å high.", "dft": "Plane-wave PAW DFT in our DFT code, with a cutoff of 570 eV (around which the plane waves fade out), the Γ point alone, Gaussian smearing of 0.02 eV and a dipole correction. Each gas is one molecule in a box, at the same cutoff. Structures were converged on r²SCAN+rVV10's own forces, to 0.03 eV/Å unless a doubt says otherwise, by our optimiser, in which a learned potential only chooses the next point. Each energy is then a single point with a search for lower electronic states, magnetic ones included. The values in HSE06-D3(BJ), rev-vdW-DF2 and RPBE are such single points on r²SCAN+rVV10's structures, and not those methods' own minima or saddles. RPBE has no dispersion term, so can put a state that dispersion binds, as it does a large adsorbed molecule, far too high.", "search": "Each changed surface was searched with the potential PET-MAD-S 1.6, learned from r²SCAN without spin, with D3(BJ) added, in 288 to 480 relaxations from random starts, short hot dynamics, ligands placed anew and hops of anions. That potential was shown Mg in place of Fe, and Zn for the reacting atom, and in a second search Fe itself there, for low spin. The lowest forms were then annealed and ranked again by a second learned potential, for further starts. Only forms in which every ligand is whole and bonded to the reacting atom, and no other metal atom has moved by over 1.6 Å, were counted. Those counts include a deeper search, from new starts and with more moves of anions, for the surface without its Fe atom and 2 Cl. The vacancy was also searched without the limit on moves, which gained 0.1 eV at most. Molecules' shapes and spins were searched with the learned potential OrbMol-v2. DFT relaxed the lowest one or few of each, and its own lowest is given. A lower form may exist.", "crystal": "The bulk crystal is FeCl₂ in the space group C2/m, relaxed in r²SCAN+rVV10, with a 7×7×7 mesh of k-points. It starts as a ferromagnet, and its largest moment in μB ends at 3.7 in HSE06-D3(BJ), 3.6 in RPBE, 3.5 in rev-vdW-DF2 and 3.6 in r²SCAN+rVV10."}, "known_errors": ["This sort missed our check against the temperatures at which chlorosilanes and TiCl₄ begin to etch fluoride powders, which tests only an order. Over 17 cases, the energy of an atom's whole removal from one flat face in r²SCAN+rVV10 put 28 of 38 like pairs (74%) in the measured order, where the mark was 75% and chance gives 50%. Those cases rest on seven slabs, and no other ligand or sort of surface was tested.", "A search with twice the effort and another seed led DFT to a form of one of the changed surfaces over 0.1 eV lower in 11 of 46 repeated cases (by up to 1.33 eV). Those repeats were made without any deeper search. On halides, slabs with 1.5 to 2.1 times the atoms changed 12 cases' energies by 0.076 eV on average (2.1% of their mean size), and by at most 0.22. VASP, on the same structures and where it found the same total moments, changed 26 cases' energies by 0.035 eV on average (1.3% of their mean size), and by at most 0.18. A finer k-mesh changed 24 cases' energies by 0.007 eV on average (0.2% of their mean size), and by at most 0.08.", "With two or more ligands on the atom, one search alone can miss a far lower form. ", "Molecules and crystals passed our check of the changes between like cases, against measured or tabulated enthalpies, which include the vibrations that these energies lack. r²SCAN+rVV10's mean errors, with their shares of the enthalpies' mean size, were 0.17 eV (5%) for 19 sublimations of halides, 0.10 eV (9%) for 13 gaseous dimers and adducts, 0.31 eV (33%) for 9 gas reactions that each exchange two to four F for Cl (half of it from InF₃ alone) and 0.33 eV (35%) for 4 reactions that form gaseous acetylacetonates. In the first two groups its values mostly lie above the enthalpies. On r²SCAN+rVV10's structures the four shares were 4, 8, 50 and 52% in HSE06-D3(BJ); 11, 10, 39 and 46% in rev-vdW-DF2; 43, 42, 41 and 53% in RPBE; 4, 5, 35 and 24% in ωB97M-V.", "Energies are electronic ones, extrapolated to no smearing, with no zero-point, thermal or entropy terms and no spin–orbit coupling. They hold for this slab and coverage, and the slab's size wasn't varied for this case.", "These are differences between minima. No barrier was calculated, nor any decomposition of the ligands, and each gas is the one written molecule, though some would condense or form larger ones."], "doubts": ["Some of these results are doubtful; see the notes after them."], "values": [{"quantity": "energy to take up the last ligand from its acid", "definition": "[the starting surface] + CH₄ → [the surface with 1 CH₃ on its Fe atom and 1 Cl fewer] + HCl", "eV": {"r²SCAN+rVV10": 2.46, "HSE06-D3(BJ)": 2.45, "rev-vdW-DF2": 2.37, "RPBE": 2.32}, "agreement": "The 3 methods with dispersion agree on the sign, and span 0.09 eV, or 4% of r²SCAN+rVV10's value. RPBE, without dispersion, has the same sign as r²SCAN+rVV10."}, {"quantity": "energy for the atom to leave with its ligands", "definition": "[the surface with 1 CH₃ on its Fe atom and 1 Cl fewer] → [the surface without its Fe atom and 2 Cl] + FeCl(CH₃)", "eV": {"r²SCAN+rVV10": 1.97, "HSE06-D3(BJ)": 3.03, "rev-vdW-DF2": 1.1, "RPBE": -0.19}, "agreement": "The 3 methods with dispersion agree on the sign, and span 1.93 eV, or 98% of r²SCAN+rVV10's value. RPBE, without dispersion, has the opposite sign to r²SCAN+rVV10."}, {"quantity": "energy for the atom to leave as its plain halide", "definition": "[the starting surface] → [the surface without its Fe atom and 2 Cl] + FeCl₂", "eV": {"r²SCAN+rVV10": 2.41, "HSE06-D3(BJ)": 3.52, "rev-vdW-DF2": 1.51, "RPBE": 0.19}, "agreement": "The 3 methods with dispersion agree on the sign, and span 2.01 eV, or 83% of r²SCAN+rVV10's value. RPBE, without dispersion, has the same sign as r²SCAN+rVV10."}, {"quantity": "energy of the whole removal from this site", "definition": "[the starting surface] + CH₄ → [the surface without its Fe atom and 2 Cl] + FeCl(CH₃) + HCl", "eV": {"r²SCAN+rVV10": 4.43, "HSE06-D3(BJ)": 5.48, "rev-vdW-DF2": 3.47, "RPBE": 2.13}, "agreement": "The 3 methods with dispersion agree on the sign, and span 2.01 eV, or 45% of r²SCAN+rVV10's value. RPBE, without dispersion, has the same sign as r²SCAN+rVV10."}, {"quantity": "energy of the whole removal from the bulk crystal", "definition": "[one Fe atom's share of the bulk crystal] + CH₄ → FeCl(CH₃) + HCl", "eV": {"r²SCAN+rVV10": 4.18, "HSE06-D3(BJ)": 4.19, "rev-vdW-DF2": 3.84, "RPBE": 2.62}, "agreement": "The 3 methods with dispersion agree on the sign, and span 0.35 eV, or 8% of r²SCAN+rVV10's value. RPBE, without dispersion, has the same sign as r²SCAN+rVV10."}], "notes": ["In RPBE and rev-vdW-DF2 a slab has next to no gap where r²SCAN+rVV10 gives it one, so those values are less sure.", "HSE06-D3(BJ)'s values are less sure, since the program warned of the starting surface, the surface with 1 CH₃ on its Fe atom and 1 Cl fewer and the surface without its Fe atom and 2 Cl (dispersion reference change).", "D3's coefficients for Fe switch near these structures, by a step of about 0.16 eV for each such atom, so HSE06-D3(BJ)'s values, and any that build on them, are less sure."], "states": {"about": "All of these are r²SCAN+rVV10's, unless a key names another method. An atom's number is its place in the cell, and a bonded neighbour is any atom within about 1.3 times the sum of the covalent radii. Atoms' moments are Hirshfeld's. A slab's gap and edges are those of the whole thin slab at its k-points, surface states and underside included, so they aren't the material's own. Where a molecule has no bound empty level, its LUMO is a state of its box. The dipole is the whole cell's, and is positive where its positive end is on top. Numbers differ from state to state. Positions are those of the reacting atom, its ligands and their bonded neighbours, or of the atoms around a vacancy, with the vacuum along +z.", "each": [{"state": "the starting surface", "formula": "Fe₂₄Cl₄₈", "bonded_neighbours_Å": {"Fe22": "Cl62 2.31, Cl58 2.39, Cl61 2.39, Cl59 2.41, Cl60 2.60"}, "bonds_that_tie_it_to_the_surface_Å": {"Fe22": [2.31, 2.39, 2.39, 2.41, 2.6]}, "bader_charges_e": {"Fe22": 1.3}, "moments_muB": {"cell": 96.0, "Fe22": 3.62, "sizes on the other Fe": "3.60 to 3.62"}, "gap_eV": {"r²SCAN+rVV10": 0.73, "HSE06-D3(BJ)": 3.29}, "band_edges_from_the_vacuum_eV": {"r²SCAN+rVV10": {"highest_filled": -5.53, "lowest_empty": -4.8}, "HSE06-D3(BJ)": {"highest_filled": -7.01, "lowest_empty": -3.72}}, "dipole_e_Å": 0.0, "positions_Å": "Fe22 0.01 0.09 13.73; Cl58 -0.02 -0.10 11.35; Cl59 2.34 -0.48 13.88; Cl60 -0.56 -2.44 13.88; Cl61 0.69 2.32 14.27; Cl62 -2.22 0.36 14.27"}, {"state": "the surface with 1 CH₃ on its Fe atom and 1 Cl fewer", "formula": "Fe₂₄CH₃Cl₄₇", "other_starts_relaxed_by_dft_lie_higher_by_eV": [0.08, 0.08, 0.14, 0.57, 0.57], "bonded_neighbours_Å": {"Fe22": "C72 2.17, Cl61 2.32, Cl60 2.37, Cl58 2.38"}, "bonds_that_tie_it_to_the_surface_Å": {"Fe22": [2.32, 2.37, 2.38]}, "ligands'_bonds_to_metal_atoms_Å": ["CH₃: C72–Fe21 2.15, C72–Fe22 2.17"], "rise_from_its_starting_place_Å": -0.05, "bader_charges_e": {"Fe22": 1.26, "C72": -0.59, "sum over the ligands": -0.5}, "moments_muB": {"cell": 96.0, "Fe22": 3.6, "sizes on the other Fe": "3.59 to 3.63"}, "gap_eV": {"r²SCAN+rVV10": 0.71, "HSE06-D3(BJ)": 3.28}, "band_edges_from_the_vacuum_eV": {"r²SCAN+rVV10": {"highest_filled": -5.39, "lowest_empty": -4.68}, "HSE06-D3(BJ)": {"highest_filled": -6.86, "lowest_empty": -3.58}}, "dipole_e_Å": 0.08, "positions_Å": "Fe21 2.74 2.05 13.74; Fe22 0.19 0.43 13.68; Cl58 0.01 -0.11 11.37; Cl60 2.37 -0.47 13.90; Cl61 -2.04 0.36 14.30; C72 0.68 2.49 14.17; H73 -0.33 2.49 13.73; H74 0.55 2.66 15.24; H75 1.07 3.42 13.74"}, {"state": "CH₄", "formula": "CH₄", "bonded_neighbours_Å": {"H1": "C2 1.09"}, "bader_charges_e": {"H1": -0.01, "C2": 0.02}}, {"state": "HCl", "formula": "HCl", "bonded_neighbours_Å": {"H1": "Cl2 1.28"}, "bader_charges_e": {"H1": 0.29, "Cl2": -0.29}}, {"state": "the surface without its Fe atom and 2 Cl", "formula": "Fe₂₃Cl₄₆", "other_starts_relaxed_by_dft_lie_higher_by_eV": [0.99], "bonded_neighbours_Å": {"Cl57": "Fe23 2.36, Fe22 2.37", "Cl58": "Fe21 2.25, Fe22 2.45", "Cl59": "Fe14 2.23, Fe23 2.47", "Fe22": "Cl57 2.37, Cl58 2.45, Cl51 2.47, Cl47 2.47, Cl56 2.51, Cl45 2.57", "Fe23": "Cl57 2.36, Cl54 2.46, Cl51 2.47, Cl59 2.47, Cl43 2.53, Cl49 2.56", "Fe21": "Cl58 2.25, Cl63 2.27, Cl56 2.31, Cl55 2.32", "Fe14": "Cl59 2.23, Cl60 2.28, Cl43 2.31, Cl44 2.35"}, "moments_muB": {"cell": 92.0, "sizes on the other Fe": "3.52 to 3.66"}, "gap_eV": {"r²SCAN+rVV10": 0.65, "HSE06-D3(BJ)": 3.09}, "dipole_e_Å": 0.1, "positions_Å": "Fe14 1.84 9.20 13.54; Fe21 8.32 13.50 13.52; Fe22 7.15 11.31 11.53; Fe23 4.30 9.38 11.49; Cl57 4.81 11.68 11.45; Cl58 7.26 11.57 13.97; Cl59 4.03 9.35 13.95"}, {"state": "FeCl(CH₃)", "formula": "FeCH₃Cl", "bonded_neighbours_Å": {"Fe1": "C3 1.97, Cl2 2.15"}, "bader_charges_e": {"Fe1": 1.11, "Cl2": -0.66, "C3": -0.45}, "moments_muB": {"molecule": 4.0, "Fe1": 3.77, "Cl2": 0.15}, "homo_lumo_gap_eV": {"r²SCAN+rVV10": 1.25, "HSE06-D3(BJ)": 3.73}, "positions_Å": "Fe1 8.44 8.77 8.39; Cl2 8.72 10.74 9.20; C3 8.23 6.92 7.76; H4 8.59 6.22 8.52; H5 7.18 6.68 7.56; H6 8.80 6.75 6.84"}, {"state": "FeCl₂", "formula": "FeCl₂", "bonded_neighbours_Å": {"Fe1": "Cl2 2.11, Cl3 2.11"}, "bader_charges_e": {"Fe1": 1.21, "Cl3": -0.6}, "moments_muB": {"molecule": 4.0, "Fe1": 3.66, "Cl2": 0.17, "Cl3": 0.17}}]}, "notes_on_the_results": {"doubts": ["In the surface without its Fe atom and 2 Cl two Fe atoms are only 2.65 Å apart, against 3.41 at the start, so they may have bonded.", "Against the bulk crystal the vacancy costs 0.25 eV in r²SCAN+rVV10 but 1.29 in HSE06-D3(BJ), so its form may be peculiar to the former."]}, "run_times": ["r²SCAN+rVV10 relaxation in our DFT code, with the learned potential PET-MAD choosing the steps, 12 runs (69 to 75 atoms): 390 to 9,098 s each on 16 vCPUs (AMD EPYC, Intel Xeon).", "r²SCAN+rVV10 single point in our DFT code, with a search for lower electronic states, 12 runs (69 to 75 atoms): 267 to 2,375 s each on 16 vCPUs (AMD EPYC, AMD EPYC 9755, Intel Xeon, Intel Xeon 6975P-C).", "search for low forms with the learned potential PET-MAD and D3(BJ), 6 runs (69 to 75 atoms): 346 to 1,119 s each on 16 vCPUs (AMD EPYC, Intel Xeon).", "search for low forms with the learned potential PET-MAD and D3(BJ) (72 atoms): 801 s on 32 vCPUs (Intel Xeon).", "rev-vdW-DF2 single point in our DFT code, with a search for lower electronic states, 4 runs (69 to 75 atoms): 114 to 340 s each on 16 vCPUs (AMD EPYC, AMD EPYC 9755).", "RPBE single point in our DFT code, with a search for lower electronic states, 4 runs (69 to 75 atoms): 156 to 252 s each on 16 vCPUs (AMD EPYC, Intel Xeon 6975P-C).", "HSE06-D3(BJ) single point in our DFT code, with a search for lower electronic states, 3 runs (69 to 72 atoms): 55 to 69 s each on one H200.", "anneals by molecular dynamics, and relaxations with a learned potential, and not DFT, 3 runs (69 to 75 atoms): 86 to 119 s each on one shared H100.", "HSE06-D3(BJ) single point in our DFT code, with a search for lower electronic states (75 atoms): 74 s on one H100.", "search for a molecule's low forms with the learned potential OrbMol-v2, 4 runs (2 to 6 atoms): 9 to 39 s each on 8 vCPUs (AMD EPYC).", "r²SCAN+rVV10 relaxation of a molecule in our DFT code, with the learned potential OrbMol-v2 choosing the steps, 4 runs (2 to 6 atoms): 12 to 493 s each on 16 vCPUs (AMD EPYC).", "r²SCAN+rVV10 single point of a molecule in our DFT code, with a search for lower electronic states, 4 runs (2 to 6 atoms): 34 to 679 s each on 8 vCPUs (AMD EPYC, Intel Xeon).", "rev-vdW-DF2 single point of a molecule in our DFT code, with a search for lower electronic states, 4 runs (2 to 6 atoms): 21 to 607 s each on 8 vCPUs (AMD EPYC, Intel Xeon).", "RPBE single point of a molecule in our DFT code, with a search for lower electronic states, 4 runs (2 to 6 atoms): 9 to 268 s each on 8 vCPUs (AMD EPYC, Intel Xeon).", "HSE06-D3(BJ) single point of a molecule in our DFT code, with a search for lower electronic states, 2 runs (2 to 5 atoms): 17 to 21 s each on 8 vCPUs (AMD EPYC).", "ωB97M-V single point of a molecule in our DFT code, with a search for lower electronic states, 2 runs (2 to 5 atoms): 60 to 72 s each on 8 vCPUs (AMD EPYC).", "HSE06-D3(BJ) single point of a molecule in our DFT code, with a search for lower electronic states (6 atoms): 233 s on 16 vCPUs (Intel Xeon).", "ωB97M-V single point of a molecule in our DFT code, with a search for lower electronic states (6 atoms): 1,589 s on 16 vCPUs (Intel Xeon Platinum 8488C).", "HSE06-D3(BJ) single point of a molecule in our DFT code, with a search for lower electronic states (3 atoms): 13 s on one H200.", "ωB97M-V single point of a molecule in our DFT code, with a search for lower electronic states (3 atoms): 23 s on one H100.", "r²SCAN+rVV10 single point of the bulk crystal in our DFT code, with a search for lower electronic states (3 atoms): 26 s on 16 vCPUs (AMD EPYC).", "rev-vdW-DF2 single point of the bulk crystal in our DFT code, with a search for lower electronic states (3 atoms): 12 s on 16 vCPUs (AMD EPYC).", "RPBE single point of the bulk crystal in our DFT code, with a search for lower electronic states (3 atoms): 18 s on 16 vCPUs (AMD EPYC).", "HSE06-D3(BJ) single point of the bulk crystal in our DFT code, with a search for lower electronic states (3 atoms): 410 s on 16 vCPUs (AMD EPYC)."]}